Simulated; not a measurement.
{"formula": "In2AlSb3", "space_group": "I-4m2", "property": "point defect", "of": {"defect": "Mg on In's site"}, "method": {"name": "HSE06 supercell at one k-point, with the atoms held where r²SCAN+rVV10 left them after a search in PBEsol, and corrected for its size", "program": "VASP 6.6.1, with our DFT code for the band gap and the permittivities, and pydefect 0.10.1 for the correction", "known_error": "Only two deep acceptors' levels were checked, which were 0.06 and 0.13 eV deeper than measured."}, "notes": ["Charges from +1 to −1 were calculated, in a supercell of 54 atoms whose images lie 13.6 Å apart. There, at one mean-value k-point, away from Γ, VASP relaxed six defect structures with PBEsol, and then, with r²SCAN+rVV10, the best at each charge that the defect held. A relaxation stops, often at its first step in the second functional, once it is predicted to gain under 4 meV more in the first or 8 meV in the second, and that gain is counted. One that runs out of steps may have up to 50 meV left. The size correction (after Kumagai and Oba) uses a static permittivity of 14.4 to 14.7 by axis.", "Only the nearest neighbours are listed, so longer bonds may be left out.", "A shallow level's depth isn't the hybrid's own, since the model takes its mass and permittivity from the study in r²SCAN.", "The remaining notes are on the crystal's structure and ground state.", "Without spin–orbit coupling, a narrow gap in r²SCAN+rVV10 of a compound of Sb, Te, Hg or Tl can be too wide as well as too narrow.", "With spin–orbit coupling a gap in r²SCAN+rVV10 is usually too narrow, so it needn't be nearer the real one than the gap without."], "caution": "Some of these results are doubtful; see the notes after them.", "values": {"host_band_gap_eV": 0.94, "stable_charges": [0, -1], "transition_levels": [{"charges": "0/-1", "above_valence_band_eV": 0.02, "below_conduction_band_eV": 0.91, "kind": "shallow acceptor"}]}, "structure": {"cell": {"a": 4.519, "c": 19.214}, "sites": [["In", "4e", 0, 0, 0.3365], ["Al", "2a", 0, 0, 0], ["Sb", "2c", 0, 0.5, 0.25], ["Sb", "4f", 0, 0.5, 0.5762]], "relaxed_in": "r²SCAN+rVV10", "starting_structure": "a calculated one, made by putting other elements into a structure from the Materials Project or the Crystallography Open Database and relaxing it with the learned potential PET-OMat"}, "ground_state": {"method": "r²SCAN+rVV10", "program": "our DFT code", "energy_above_hull_meV_per_atom": 8, "magnetic_order": "none"}, "notes_on_the_results": {"notes": ["VASP then ran HSE06 on two of the defect's structures and on the perfect cell, with the atoms held. Those are the states that were stable in r²SCAN or might become so, and the hybrid hasn't tested any other charge. The valence-band top is the perfect cell's highest level, moved by r²SCAN's step from its k-point to the true top, and the gap of 0.9 eV is HSE06's by our DFT code. These values leave out spin–orbit coupling, which narrows the ground state's gap by 0.21 eV.", "As the Fermi level rises through the gap, the defect's charge goes from 0 to −1. (0/−1) is shallow: no deeper state of its hole was found, and a hydrogen-like model with a calculated band mass of 0.37 free-electron masses binds it by roughly 0.023 eV. No positive state was found to be stable in the gap.", "Counting from the valence-band top, the study from r²SCAN+rVV10's energies, in the same gap, has (0/−1) shallow, about 0.023 eV from the valence-band top by a hydrogen-like model.", "At a charge of −1, it has 4 Sb at 2.75 Å, where In had 4 Sb at 2.81 Å.", "In HSE06 some of the charge is in a band at a charge of 0, so that state is left out.", "These further numbers aren't settled. A state at a charge of 0 isn't counted, since some of the charge is in a band. If it is counted, then by HSE06's own states, at 0 and −1, (0/−1) lies 0.07 eV above the valence-band top. The energy of so spread a hole depends on the cell. At its one k-point, the perfect crystal's highest filled level lies 0.16 eV below the valence-band top, and the hole gains up to 0.07 eV by exchange with itself."]}, "run_times": {"this_property": ["Our DFT code, r²SCAN single point, 2 runs (6 atoms): 7 s (75 k-points) and 12 s (243 k-points) on 4 vCPUs (AMD EPYC).", "Our DFT code, r²SCAN single point with band energies, 3 runs (6 atoms, 147 k-points): from 7 s (bands at 4 k-points) to 18 s (bands at 65 k-points) on 4 vCPUs (AMD EPYC), summing to 33 s.", "Our DFT code, HSE06 single point (6 atoms, 72 k-points): 26 s on 16 vCPUs (AMD EPYC).", "Our DFT code, r²SCAN DFPT Γ-point phonons, permittivity and Born charges with their ground state (6 atoms, 243 k-points, further k-points of its own for the field's response): 49 s on 16 vCPUs (AMD EPYC).", "pydefect, finite-size charge corrections, 6 runs: 2 to 3 s each on 4 vCPUs, summing to 16 s.", "Its runs, timed or not, include those on the perfect crystal, and the semilocal search for the defect's structures."]}}